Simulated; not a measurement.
{"formula": "Ca2InCl5", "space_group": "Cmcm", "property": "relaxed structure and formation energy", "method": {"name": "r²SCAN+rVV10", "program": "dft"}, "notes": ["The hull is built from a list of measured and predicted phases of these elements, in the same method. Most of those were relaxed by a learned potential and then loosely by DFT, which in a few left the potential's cell as it was.", "A label such as Cl1 counts that element's sites, in the structure's order.", "The formation energy is relative to fcc Ca, fcc In and Cl₂ molecules.", "Our list of phases has no other structure of this formula, so none was compared.", "The gap of a halide in r²SCAN+rVV10 is typically 25 to 35% too narrow, by our tests."], "structure": {"cell": {"a": 5.421, "b": 12.534, "c": 13.43}, "sites": [["Ca", "8f", 0, 0.1468, 0.0609], ["In", "4c", 0, 0.4593, 0.25], ["Cl", "4c", 0, 0.2271, 0.25], ["Cl", "8f", 0, 0.0566, 0.623], ["Cl", "8f", 0, 0.3412, 0.5354]], "relaxed_in": "r²SCAN+rVV10", "before_relaxation": {"source": "a calculated one from the Alexandria database", "space_group": "Cmcm", "cell": {"a": 5.467, "b": 13.378, "c": 13.651}, "sites": [["Ca", "8f", 0, 0.1439, 0.0581], ["In", "4c", 0, 0.435, 0.25], ["Cl", "4c", 0, 0.2131, 0.25], ["Cl", "8f", 0, 0.0491, 0.6201], ["Cl", "8f", 0, 0.331, 0.5339]]}}, "values": {"formation_energy_eV_per_atom": -2.325, "energy_above_hull_meV_per_atom": 34, "cohesive_energy_eV_per_atom": 4.03, "band_gap_eV": 3.83, "gap_is_direct": false, "least_direct_gap_eV": 4.25, "density_g_per_cm3": 2.71, "volume_Å3_per_atom": 28.52, "magnetic_order": "none", "dimensions_of_bonding": 3, "is_polar": false, "nearest_neighbours_Å": {"Ca–Cl": 2.68, "In–Cl": 2.91}, "neighbours": {"Ca": "6 Cl at 2.68 to 2.76 Å [CaCl₆ octahedron, angles 84 to 96°]", "In": "5 Cl (1 at 2.91 and 4 at 3.21 Å) [2 more Cl at 3.82 Å]", "Cl1": "2 Ca at 2.73 Å and 1 In at 2.91 Å", "Cl2": "2 Ca at 2.68 and 2.72 Å (96° apart) and 2 In at 3.21 Å", "Cl3": "3 Ca (2 at 2.74 and 1 at 2.76 Å)"}, "lowest_mixture_of_other_formulas": [{"formula": "CaCl2", "space_group": "Pbca", "share_of_atoms": 0.75, "formation_energy_eV_per_atom": -2.808, "structure_is_by_analogy": true}, {"formula": "In7Cl9", "space_group": "Pa-3", "share_of_atoms": 0.222, "formation_energy_eV_per_atom": -1.137, "structure_is_from": "the Materials Project"}, {"formula": "In", "share_of_atoms": 0.028}], "energy_above_that_mixture_meV_per_atom": 34}, "notes_on_the_results": {"notes": ["DFT reaches this structure both by itself and after a learned potential has taken the relaxation's first steps. No distortion of lower symmetry was looked for, except any that an order of spins or orbitals brings, so the crystal may be unstable against one.", "Through its 6 Cl, Ca shares edges with 3 Ca, and corners with 3 Ca (Ca–Cl–Ca 137 to 164°) and 5 In. Through its 5 Cl, In shares edges with 2 In, and corners with 10 Ca.", "The CaCl₂ in the mixture lies 10 meV per atom below a measured form, which is in space group Pnnm (COD 1011280).", "No moments survive from a start with parallel spins.", "The band gap is indirect, from a point near k = (0.51, 0, 0) to Γ. The least direct gap lies at a point near k = (0.56, 0, 0). Here k is in the reciprocal axes of the conventional cell."], "on_the_method": {"known_error": "On compounds with a large volume per atom in our tests, it missed measured formation enthalpies by 0.06 eV per atom and volumes by 1.7% on average. Its competing phases and elements may have used any of our builds. Put on one zero, their energies agreed within 0.13 meV per atom in nine of ten, but about one magnetic run in fifty ended in another state."}}, "run_times": {"relaxation_and_ground_state": ["The learned potential PET-MAD, first guess at the structure, which DFT may not use (16 atoms): 15 s on 4 vCPUs (Intel Xeon).", "r²SCAN+rVV10 single point, 2 runs (16 atoms, 24 k-points, spin-polarised): 22 s each on 4 vCPUs (Intel Xeon).", "r²SCAN+rVV10 relaxation, 2 runs (16 atoms): 8 s (80 k-points, 2 steps) and 17 s (24 k-points, 7 steps) on 16 vCPUs (Intel Xeon).", "r²SCAN+rVV10 relaxation, 2 runs (16 atoms): 17 s (12 k-points, 5 steps) and 23 s (16 k-points, 4 steps) on 4 vCPUs (Intel Xeon).", "r²SCAN+rVV10 single point with band energies, 2 runs (16 atoms, 24 k-points): 9 s (bands at 40 k-points) and 12 s (bands at 55 k-points) on 16 vCPUs.", "r²SCAN+rVV10 single point with band energies (16 atoms, 24 k-points, bands at 8 k-points): 15 s on 4 vCPUs (Intel Xeon).", "Together these used 20 vCPU-minutes."]}}